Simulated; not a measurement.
{"series": "on hydroxylated rutile SnO₂(110), with 4.7 terminal OH and 4.7 bridging OH per nm²: a precursor of Sn binds at O–H and loses Cl as HCl", "what_changes": "the rest of the precursor", "about": "These values are gathered from the members' own records, and the series may have further members that aren't given here. A pair of members is compared in the methods that have both. The methods disagree on it if two put it in opposite orders, each by more than any stated margin, and it's otherwise too close to tell if one is within that margin. Signs are counted likewise. A percentage is null where the mean size is within the margin. Agreement between methods doesn't show that they're right.", "quantities": [{"quantity": "the largest rise on the whole way from the reactants to the products, any desorption included, in eV", "methods_and_checks": ["Plane-wave PAW DFT on slabs in the DFT code, with no zero-point terms. A learned potential proposed the structures, r²SCAN+rVV10 converged them, and any other method is a single point on those. This sort of step missed our check against measurements. Against 4 measured apparent activation energies, of silanes with silica's OH and of water with Al–CH₃, with zero-point terms added, r²SCAN+rVV10 was off by 0.27 eV on average (31% of their mean size), and too low in 2. On the same structures the error was 0.26 eV (30%) in HSE06-D3(BJ), 0.28 eV (33%) in rev-vdW-DF2, 0.48 eV (56%) in RPBE. Of 5 differences over 0.3 eV between those cases, r²SCAN+rVV10 had the right sign in 3, and was off by 0.45 eV (55%) on average. One reference was measured in supercritical CO₂, and one is our slope through two measured rates. No barrier of a metal precursor, or on a nitride, was checked. As a rough test of energies, one molecule's ligand exchanges in r²SCAN+rVV10 released this share of a whole cycle's measured heat, which includes the film's condensation: 72% for Al₂O₃. RPBE has no dispersion term, so can put a state that dispersion binds, as it does a large adsorbed molecule, far too high. The methods' agreement is therefore also counted without it."], "members": [{"member": "SnCl₂", "note": "Its own record lists a doubt.", "r²SCAN+rVV10": 1.33, "HSE06-D3(BJ)": 1.34, "rev-vdW-DF2": 1.29, "RPBE": 0.97}, {"member": "SnCl₄", "note": "No saddle was found. Its own record lists a doubt. Its path starts with one bond already parted, for which no saddle was located.", "r²SCAN+rVV10": 1.22, "HSE06-D3(BJ)": 1.19, "rev-vdW-DF2": 0.92, "RPBE": 0.94, "ωB97M-V": 1.22}], "agreement": {"margin": 0.03, "all methods but RPBE": {"on_each_member's_sign": {"agree": 2, "disagree": 0}, "on_each_pair's_order": {"agree": 1, "disagree": 0}}, "all methods": {"on_each_member's_sign": {"agree": 2, "disagree": 0}, "on_each_pair's_order": {"agree": 0, "disagree": 0, "too_close_to_tell": 1}}, "HSE06-D3(BJ) against r²SCAN+rVV10": {"on_each_member's_sign": {"agree": 2, "disagree": 0}, "on_each_pair's_order": {"agree": 1, "disagree": 0}, "mean_difference": -0.01, "mean_absolute_difference_as_percent_of_the_mean_size": 1.6, "mean_absolute_difference_in_changes_between_members_as_percent_of_their_mean_size": 36.4}, "rev-vdW-DF2 against r²SCAN+rVV10": {"on_each_member's_sign": {"agree": 2, "disagree": 0}, "on_each_pair's_order": {"agree": 1, "disagree": 0}, "mean_difference": -0.17, "mean_absolute_difference_as_percent_of_the_mean_size": 13.3, "mean_absolute_difference_in_changes_between_members_as_percent_of_their_mean_size": 236.4}, "RPBE against r²SCAN+rVV10": {"on_each_member's_sign": {"agree": 2, "disagree": 0}, "on_each_pair's_order": {"agree": 0, "disagree": 0, "too_close_to_tell": 1}, "mean_difference": -0.32, "mean_absolute_difference_as_percent_of_the_mean_size": 25.1, "mean_absolute_difference_in_changes_between_members_as_percent_of_their_mean_size": 72.7}}}, {"quantity": "the adsorption energy, in eV", "methods_and_checks": ["Plane-wave PAW DFT on slabs in the DFT code, with no zero-point terms. A learned potential proposed the structures, r²SCAN+rVV10 converged them, and any other method is a single point on those. This sort of step missed our check against measurements. Against 4 measured apparent activation energies, of silanes with silica's OH and of water with Al–CH₃, with zero-point terms added, r²SCAN+rVV10 was off by 0.27 eV on average (31% of their mean size), and too low in 2. On the same structures the error was 0.26 eV (30%) in HSE06-D3(BJ), 0.28 eV (33%) in rev-vdW-DF2, 0.48 eV (56%) in RPBE. Of 5 differences over 0.3 eV between those cases, r²SCAN+rVV10 had the right sign in 3, and was off by 0.45 eV (55%) on average. One reference was measured in supercritical CO₂, and one is our slope through two measured rates. No barrier of a metal precursor, or on a nitride, was checked. As a rough test of energies, one molecule's ligand exchanges in r²SCAN+rVV10 released this share of a whole cycle's measured heat, which includes the film's condensation: 72% for Al₂O₃. RPBE has no dispersion term, so can put a state that dispersion binds, as it does a large adsorbed molecule, far too high. The methods' agreement is therefore also counted without it."], "members": [{"member": "SnCl₂", "note": "Its own record lists a doubt. In its adsorbed state a bond of the surface's own has already changed.", "r²SCAN+rVV10": -1.42, "HSE06-D3(BJ)": -1.5, "rev-vdW-DF2": -1.23, "RPBE": -0.38}, {"member": "SnCl₄", "note": "Its own record lists a doubt. Its path starts with one bond already parted, for which no saddle was located.", "r²SCAN+rVV10": -1.06, "HSE06-D3(BJ)": -1.13, "rev-vdW-DF2": -0.62, "RPBE": 0.53, "ωB97M-V": -1.09}], "agreement": {"margin": 0.03, "all methods but RPBE": {"on_each_member's_sign": {"agree": 2, "disagree": 0}, "on_each_pair's_order": {"agree": 1, "disagree": 0}}, "all methods": {"on_each_member's_sign": {"agree": 1, "disagree": 1}, "on_each_pair's_order": {"agree": 1, "disagree": 0}}, "HSE06-D3(BJ) against r²SCAN+rVV10": {"on_each_member's_sign": {"agree": 2, "disagree": 0}, "on_each_pair's_order": {"agree": 1, "disagree": 0}, "mean_difference": -0.075, "mean_absolute_difference_as_percent_of_the_mean_size": 6.0, "mean_absolute_difference_in_changes_between_members_as_percent_of_their_mean_size": 2.8}, "rev-vdW-DF2 against r²SCAN+rVV10": {"on_each_member's_sign": {"agree": 2, "disagree": 0}, "on_each_pair's_order": {"agree": 1, "disagree": 0}, "mean_difference": 0.315, "mean_absolute_difference_as_percent_of_the_mean_size": 25.4, "mean_absolute_difference_in_changes_between_members_as_percent_of_their_mean_size": 69.4}, "RPBE against r²SCAN+rVV10": {"on_each_member's_sign": {"agree": 1, "disagree": 1}, "on_each_pair's_order": {"agree": 1, "disagree": 0}, "mean_difference": 1.31, "mean_absolute_difference_as_percent_of_the_mean_size": 106.0, "mean_absolute_difference_in_changes_between_members_as_percent_of_their_mean_size": 152.8}}}, {"quantity": "the reaction energy, in eV", "methods_and_checks": ["Plane-wave PAW DFT on slabs in the DFT code, with no zero-point terms. A learned potential proposed the structures, r²SCAN+rVV10 converged them, and any other method is a single point on those. This sort of step missed our check against measurements. Against 4 measured apparent activation energies, of silanes with silica's OH and of water with Al–CH₃, with zero-point terms added, r²SCAN+rVV10 was off by 0.27 eV on average (31% of their mean size), and too low in 2. On the same structures the error was 0.26 eV (30%) in HSE06-D3(BJ), 0.28 eV (33%) in rev-vdW-DF2, 0.48 eV (56%) in RPBE. Of 5 differences over 0.3 eV between those cases, r²SCAN+rVV10 had the right sign in 3, and was off by 0.45 eV (55%) on average. One reference was measured in supercritical CO₂, and one is our slope through two measured rates. No barrier of a metal precursor, or on a nitride, was checked. As a rough test of energies, one molecule's ligand exchanges in r²SCAN+rVV10 released this share of a whole cycle's measured heat, which includes the film's condensation: 72% for Al₂O₃. RPBE has no dispersion term, so can put a state that dispersion binds, as it does a large adsorbed molecule, far too high. The methods' agreement is therefore also counted without it."], "members": [{"member": "SnCl₂", "note": "Its own record lists a doubt.", "r²SCAN+rVV10": -0.55, "HSE06-D3(BJ)": -0.57, "rev-vdW-DF2": -0.38, "RPBE": 0.17}, {"member": "SnCl₄", "note": "Its own record lists a doubt.", "r²SCAN+rVV10": -0.06, "HSE06-D3(BJ)": -0.15, "rev-vdW-DF2": 0.15, "RPBE": 0.81, "ωB97M-V": -0.11}], "agreement": {"margin": 0.03, "all methods but RPBE": {"on_each_member's_sign": {"agree": 1, "disagree": 1}, "on_each_pair's_order": {"agree": 1, "disagree": 0}}, "all methods": {"on_each_member's_sign": {"agree": 0, "disagree": 2}, "on_each_pair's_order": {"agree": 1, "disagree": 0}}, "HSE06-D3(BJ) against r²SCAN+rVV10": {"on_each_member's_sign": {"agree": 2, "disagree": 0}, "on_each_pair's_order": {"agree": 1, "disagree": 0}, "mean_difference": -0.055, "mean_absolute_difference_as_percent_of_the_mean_size": 18.0, "mean_absolute_difference_in_changes_between_members_as_percent_of_their_mean_size": 14.3}, "rev-vdW-DF2 against r²SCAN+rVV10": {"on_each_member's_sign": {"agree": 1, "disagree": 1}, "on_each_pair's_order": {"agree": 1, "disagree": 0}, "mean_difference": 0.19, "mean_absolute_difference_as_percent_of_the_mean_size": 62.3, "mean_absolute_difference_in_changes_between_members_as_percent_of_their_mean_size": 8.2}, "RPBE against r²SCAN+rVV10": {"on_each_member's_sign": {"agree": 0, "disagree": 2}, "on_each_pair's_order": {"agree": 1, "disagree": 0}, "mean_difference": 0.795, "mean_absolute_difference_as_percent_of_the_mean_size": 260.7, "mean_absolute_difference_in_changes_between_members_as_percent_of_their_mean_size": 30.6}}}]}